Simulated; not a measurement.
{"formula": "Ca2Ir3AgSn4", "space_group": "P-4m2", "property": "Mössbauer parameters", "of": {"nucleus": "193Ir"}, "method": {"name": "r²SCAN", "program": "dft", "known_error": "These runs use's own PAW data, which differ from the ground state's."}, "notes": ["Spin–orbit coupling is left out, which can move the gradients at and beside Ir and Sn. In our tests it moved some heavy elements' by next to nothing, and Bi's in Bi₂Se₃ by over half."], "caution": "Some of these results are doubtful; see the notes after them.", "values": {"sites": {"Ir1": {"isomer_shift_mm_per_s": -0.42, "quadrupole_splitting_mm_per_s": -0.67, "Vzz_1e21_V_per_m2": -4.34, "asymmetry": 0, "Vzz_axis": "along c"}, "Ir2": {"isomer_shift_mm_per_s": 0.41, "quadrupole_splitting_mm_per_s": -1.12, "Vzz_1e21_V_per_m2": -7.18, "asymmetry": 0.22, "Vzz_axis": "along c (towards a neighbouring Sn)"}}, "mean_isomer_shift_mm_per_s": 0.14}, "structure": {"cell": {"a": 4.469, "c": 11.046}, "sites": [["Ca", "2g", 0, 0.5, 0.2534], ["Ir", "1a", 0, 0, 0], ["Ir", "2g", 0, 0.5, 0.6306], ["Ag", "1b", 0.5, 0.5, 0], ["Sn", "1c", 0.5, 0.5, 0.5], ["Sn", "1d", 0, 0, 0.5], ["Sn", "2g", 0, 0.5, 0.8647]], "relaxed_in": "r²SCAN", "starting_structure": "a calculated one from the Alexandria database"}, "ground_state": {"method": "r²SCAN", "program": "dft", "energy_above_hull_meV_per_atom": 93, "magnetic_order": "none"}, "notes_on_the_results": {"notes": ["The parameters are for atoms at rest. Velocities are for the γ ray of 73 keV. The splitting has the sign of eQVzz, for the ground level's tabulated quadrupole moment Q of +751 mb (Stone, IAEA, INDC(NDS)-0833, 2021). A site's number counts its element's sites in the structure's order.", "At Ir1, a coarser mesh of k-points changes the quadrupole splitting by 0.06 mm/s.", "By Löwdin's projections in the DFT code, Ir1's d orbitals hold 8.27 electrons, and dxy + dx²−y² − (dxz + dyz)/2 − dz² is −0.11, with z along the axis of Vzz; Ir2's d orbitals hold 8.30 electrons, and dxy + dx²−y² − (dxz + dyz)/2 − dz² is +0.01, with z along the axis of Vzz. These counts move charge from anions to cations, so they compare only between sites with like neighbours, and to about 0.03 electron. A positive imbalance makes Vzz more positive, but uneven p orbitals, which aren't counted, often outweigh it.", "The isomer shift is against Ir metal, from the density at the nucleus by a straight line that is fitted to the measured shifts of 7 sites. So few sites make the known error itself unsure, and five of them are complex ions, which we calculated in salts of our own choice."]}, "run_times": {"this_property": ["r²SCAN single point with electric field gradients (10 atoms, 1,690 k-points): 84 s on 4 vCPUs (Intel Xeon).", "r²SCAN single point with electric field gradients on a coarser k-mesh as a check (10 atoms, 784 k-points): 1.8 min on 4 vCPUs (Intel Xeon).", "r²SCAN single point (10 atoms, 384 k-points): 64 s on 4 vCPUs (Intel Xeon).", "Together these used 17 vCPU-minutes."]}}